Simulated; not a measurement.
{"formula": "WSi2", "space_group": "P6_222", "property": "orbital make-up of the electronic states", "method": {"name": "r²SCAN, with Löwdin's projections of the states", "program": "our DFT code", "known_error": "In our tests on 61 crystals, our DFT code and VASP agreed within 0.05 eV on a centre and 1 point on a share nine times in ten, but another choice of orbitals often changes a share by 10 to 60% of itself, and typically moves a centre by 0.1 eV, or by 0.3 for an early metal's d and 0.7 for a metal's p."}, "notes": ["Our DFT code projects the states on free atoms' orbitals, made orthogonal by Löwdin's method, and our own script averages over energy, so counts and shares are approximate.", "A shell's centre is the mean energy of the middle 80% of its filled states, over all its element's atoms, and its marks are the means around their 10% and 90% points. Its count includes its share of the bonds, so a formally empty shell has one too.", "Energies are from the valence-band top, and states are counted down to −17 eV. A shell may have gaps between its marks, so its centre is a mean and needn't be a level. Weight in a distant band can pull a mark far out, and the centre too.", "The shares of the highest filled and the lowest empty state are means over any states that are degenerate with them. Those within 0.3 eV can differ, since a flatter band nearby can outweigh that state.", "The rest of the states lies in shells that aren't named, such as most elements' outer s, or in no orbital, as between the atoms. Most metals' empty p shells aren't projected on, so their neighbours' counts and shares take in part of that weight.", "These states are calculated without spin–orbit coupling, which would split W 5d.", "The remaining notes are on the crystal's structure and ground state.", "A real form can lie above another if it is made at high pressure or temperature. DFT can also misrank two forms, as r²SCAN puts rutile above anatase, and hcp Co above bcc.", "In an intermetallic compound, boride, carbide or silicide of a transition metal, the gap in r²SCAN can be too wide as well as too narrow."], "values": {"filled_shells": {"W 5d": {"electrons_per_atom": 5.5, "centre_eV": -3.93, "lower_mark_eV": -8.5, "upper_mark_eV": -1.2}, "Si 3p": {"electrons_per_atom": 2.7, "centre_eV": -5.93, "lower_mark_eV": -11.2, "upper_mark_eV": -2.8}}, "shares_within_0.3_eV_of_the_valence_band_top_percent": {"W 5d": 72, "Si 3p": 17, "the rest": 12}, "shares_within_0.3_eV_of_the_conduction_band_bottom_percent": {"W 5d": 45, "Si 3p": 38, "the rest": 17}, "shares_of_the_highest_filled_state_percent": {"W 5d": 70, "Si 3p": 19, "the rest": 11}, "shares_of_the_lowest_empty_state_percent": {"W 5d": 57, "Si 3p": 37, "the rest": 7}}, "structure": {"cell": {"a": 4.579, "c": 6.609}, "sites": [["W", "3c", 0.5, 0, 0], ["Si", "6i", 0.1636, 0.3272, 0]], "relaxed_in": "r²SCAN", "starting_structure": "a calculated one from the Materials Project"}, "ground_state": {"method": "r²SCAN", "program": "our DFT code", "energy_above_hull_meV_per_atom": 72, "magnetic_order": "none"}, "notes_on_the_results": {"notes": ["The remaining notes are on the crystal's structure and ground state.", "The crystal lies 72 meV per atom above another structure of this formula, a measured one (COD 1532195) in space group I4/mmm."]}, "run_times": {"this_property": ["Our DFT code, r²SCAN single point with density of states (9 atoms, 320 k-points, 1,764-point k-mesh for the density of states): 6 s on 16 vCPUs (AMD EPYC)."]}}